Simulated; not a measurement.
{"series": "F on As's site in different crystals, at a charge of +2, as a scatterer of heat", "what_changes": "the host, in order of its own conductivity", "about": "These values are gathered from the members' own records, and the series may have further members that aren't given here. A pair of members is compared in the methods that have both. The methods disagree on it if two put it in opposite orders, each by more than any stated margin, and it's otherwise too close to tell if one is within that margin. Signs are counted likewise. A percentage is null where the mean size is within the margin. Agreement between methods doesn't show that they're right.", "quantities": [{"quantity": "the thermal resistivity that 1e20 defects per cm³ add at 300 K, in m K/kW", "methods_and_checks": ["Each value is from VASP's force constants in that method, our T-matrix for one defect, and phono3py's Boltzmann equation, with our own sum over the three lowest branches. HSE06 and PBEsol take part of their force constants from r²SCAN, so the three aren't independent. Scattering by free carriers is left out, and for dopants that give them the measured added resistivity is typically four times r²SCAN's. For other impurities r²SCAN's is typically off by a factor of 1.6, either way. Both missed our pass mark of 1.5. Defects nearly always lower the conductivity, so the tally of signs says little here."], "members": [{"member": "InAs", "note": "It's rough in r²SCAN and PBEsol, for a reason that its own record gives. In r²SCAN the guest has moved 0.8 Å off the site of the As that it replaces, so it isn't a plain substitution.", "r²SCAN": 73.8, "HSE06": 62.3, "PBEsol": 79.8}, {"member": "GaAs", "note": "In r²SCAN the guest has moved 0.8 Å off the site of the As that it replaces, so it isn't a plain substitution.", "r²SCAN": 31.6, "HSE06": 29.1, "PBEsol": 34.9}, {"member": "AlAs", "note": "In r²SCAN the guest has moved 0.9 Å off the site of the As that it replaces, so it isn't a plain substitution.", "r²SCAN": 28.7, "HSE06": 28.9, "PBEsol": 32.3}], "agreement": {"all methods": {"on_each_member's_sign": {"agree": 3, "disagree": 0}, "on_each_pair's_order": {"agree": 3, "disagree": 0}}, "HSE06 against r²SCAN": {"on_each_member's_sign": {"agree": 3, "disagree": 0}, "on_each_pair's_order": {"agree": 3, "disagree": 0}, "mean_difference": -4.6, "mean_absolute_difference_as_percent_of_the_mean_size": 10.6, "mean_absolute_difference_in_changes_between_members_as_percent_of_their_mean_size": 25.9}, "PBEsol against r²SCAN": {"on_each_member's_sign": {"agree": 3, "disagree": 0}, "on_each_pair's_order": {"agree": 3, "disagree": 0}, "mean_difference": 4.3, "mean_absolute_difference_as_percent_of_the_mean_size": 9.6, "mean_absolute_difference_in_changes_between_members_as_percent_of_their_mean_size": 6.0}}}, {"quantity": "the fall in the conductivity, as a mean over directions, at 300 K with 1e20 defects per cm³, in per cent", "methods_and_checks": ["Each value is from VASP's force constants in that method, our T-matrix for one defect, and phono3py's Boltzmann equation, with our own sum over the three lowest branches. HSE06 and PBEsol take part of their force constants from r²SCAN, so the three aren't independent. Scattering by free carriers is left out, and for dopants that give them the measured added resistivity is typically four times r²SCAN's. For other impurities r²SCAN's is typically off by a factor of 1.6, either way. Both missed our pass mark of 1.5. Defects nearly always lower the conductivity, so the tally of signs says little here."], "members": [{"member": "InAs", "note": "It's rough in r²SCAN and PBEsol, for a reason that its own record gives. In r²SCAN the guest has moved 0.8 Å off the site of the As that it replaces, so it isn't a plain substitution.", "r²SCAN": 65.1, "HSE06": 63.9, "PBEsol": 63.2}, {"member": "GaAs", "note": "In r²SCAN the guest has moved 0.8 Å off the site of the As that it replaces, so it isn't a plain substitution.", "r²SCAN": 57.7, "HSE06": 57.7, "PBEsol": 56.3}, {"member": "AlAs", "note": "In r²SCAN the guest has moved 0.9 Å off the site of the As that it replaces, so it isn't a plain substitution.", "r²SCAN": 74.1, "HSE06": 74.2, "PBEsol": 69.5}], "agreement": {"margin": 1.0, "all methods": {"on_each_member's_sign": {"agree": 3, "disagree": 0}, "on_each_pair's_order": {"agree": 3, "disagree": 0}}, "HSE06 against r²SCAN": {"on_each_member's_sign": {"agree": 3, "disagree": 0}, "on_each_pair's_order": {"agree": 3, "disagree": 0}, "mean_difference": -0.367, "mean_absolute_difference_as_percent_of_the_mean_size": 0.7, "mean_absolute_difference_in_changes_between_members_as_percent_of_their_mean_size": 7.9}, "PBEsol against r²SCAN": {"on_each_member's_sign": {"agree": 3, "disagree": 0}, "on_each_pair's_order": {"agree": 3, "disagree": 0}, "mean_difference": -2.63, "mean_absolute_difference_as_percent_of_the_mean_size": 4.0, "mean_absolute_difference_in_changes_between_members_as_percent_of_their_mean_size": 19.5}}}, {"quantity": "the guest's mean stiffness against being moved alone, as a change in per cent from that of the atom that it replaces", "methods_and_checks": ["Each value is from VASP's force constants in that method, our T-matrix for one defect, and phono3py's Boltzmann equation, with our own sum over the three lowest branches. HSE06 and PBEsol take part of their force constants from r²SCAN, so the three aren't independent. Scattering by free carriers is left out, and for dopants that give them the measured added resistivity is typically four times r²SCAN's. For other impurities r²SCAN's is typically off by a factor of 1.6, either way. Both missed our pass mark of 1.5."], "members": [{"member": "InAs", "note": "It's rough in r²SCAN and PBEsol, for a reason that its own record gives. In r²SCAN the guest has moved 0.8 Å off the site of the As that it replaces, so it isn't a plain substitution.", "r²SCAN": -66.0, "HSE06": -68.0, "PBEsol": -65.0}, {"member": "GaAs", "note": "In r²SCAN the guest has moved 0.8 Å off the site of the As that it replaces, so it isn't a plain substitution.", "r²SCAN": -72.0, "HSE06": -74.0, "PBEsol": -72.0}, {"member": "AlAs", "note": "In r²SCAN the guest has moved 0.9 Å off the site of the As that it replaces, so it isn't a plain substitution.", "r²SCAN": -61.0, "HSE06": -63.0, "PBEsol": -61.0}], "agreement": {"margin": 2.0, "all methods": {"on_each_member's_sign": {"agree": 3, "disagree": 0}, "on_each_pair's_order": {"agree": 3, "disagree": 0}}, "HSE06 against r²SCAN": {"on_each_member's_sign": {"agree": 3, "disagree": 0}, "on_each_pair's_order": {"agree": 3, "disagree": 0}, "mean_difference": -2.0, "mean_absolute_difference_as_percent_of_the_mean_size": 3.0, "mean_absolute_difference_in_changes_between_members_as_percent_of_their_mean_size": 0.0}, "PBEsol against r²SCAN": {"on_each_member's_sign": {"agree": 3, "disagree": 0}, "on_each_pair's_order": {"agree": 3, "disagree": 0}, "mean_difference": 0.333, "mean_absolute_difference_as_percent_of_the_mean_size": 0.5, "mean_absolute_difference_in_changes_between_members_as_percent_of_their_mean_size": 9.1}}}]}